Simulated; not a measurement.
{"formula": "Ca2SnGeN4", "space_group": "Pmn2_1", "property": "relaxed structure and formation energy", "method": {"name": "r²SCAN", "program": "dft", "known_error": "On compounds other than oxides and halides in our tests, it missed measured formation enthalpies by 0.06 eV per atom and volumes by 1.6% on average. Its competing phases and elements may have used any of our builds. Put on one zero, their energies agreed within 0.13 meV per atom in nine of ten, but about one magnetic run in fifty ended in another state."}, "notes": ["A learned potential took the relaxation's first steps, and DFT finished it. No distortion of lower symmetry was looked for, except any that an order of spins or orbitals brings, so the crystal may be unstable against one.", "The values with spin–orbit coupling rest on a further run, with no atom moved. All the others leave it out.", "The hull is built from a list of measured and predicted phases of these elements, in the same method. Most of those were relaxed by a learned potential and then loosely by DFT, which in a few left the potential's cell as it was.", "A label such as N1 counts that element's sites, in the structure's order.", "Our list of phases has no other structure of this formula, so none was compared.", "The gap in r²SCAN is typically 20 to 30% too narrow, by our tests."], "caution": "Some of these results are doubtful; see the notes after them.", "values": {"formation_energy_eV_per_atom": -0.609, "energy_above_hull_meV_per_atom": 96, "cohesive_energy_eV_per_atom": 4.42, "band_gap_eV": 1.29, "gap_is_direct": false, "least_direct_gap_eV": 1.32, "density_g_per_cm3": 4.48, "volume_Å3_per_atom": 15.18, "magnetic_order": "none", "formation_energy_with_spin_orbit_eV_per_atom": -0.607, "band_gap_with_spin_orbit_eV": 1.29, "least_direct_gap_with_spin_orbit_eV": 1.32, "dimensions_of_bonding": 3, "is_polar": true, "nearest_neighbours_Å": {"Ge–N": 1.85, "Sn–N": 2.02, "Ca–N": 2.26}, "neighbours": {"Ca": "5 N (4 at 2.26 to 2.44 and 1 at 3.01 Å) [distorted CaN₅ trigonal bipyramid]", "Sn": "4 N (1 at 2.02, 1 at 2.07 and 2 at 2.14 Å) [SnN₄ tetrahedron, angles 104 to 114°]", "Ge": "4 N (2 at 1.85 and 2 at 1.93 Å) [GeN₄ tetrahedron, angles 105 to 114°]", "N1": "1 Ge at 1.85 Å, 1 Sn at 2.07 Å and 2 Ca at 2.31 Å", "N2": "1 Ge at 1.85 Å, 1 Sn at 2.02 Å and 2 Ca at 2.26 Å", "N3": "1 Ge at 1.93 Å, 1 Sn at 2.14 Å (Ge–N–Sn 112°) and 3 Ca (1 at 2.41, 1 at 2.44 and 1 at 3.01 Å)"}, "shortest_distances_of_other_pairs_Å": {"Ca–Ge": 3.3, "Sn–Ge": 3.34, "Ca–Sn": 3.34, "Ca–Ca": 3.35}, "lowest_mixture_of_other_formulas": [{"formula": "CaSnN2", "space_group": "R-3m", "share_of_atoms": 0.5, "formation_energy_eV_per_atom": -0.604, "structure_is_from": "Alexandria"}, {"formula": "CaGeN2", "space_group": "Pca2_1", "share_of_atoms": 0.5, "formation_energy_eV_per_atom": -0.807, "structure_is_from": "our own calculations"}], "energy_above_that_mixture_meV_per_atom": 96}, "structure": {"cell": {"a": 6.753, "b": 6.608, "c": 5.441}, "sites": [["Ca", "4b", 0.2484, 0.1703, 0], ["Sn", "2a", 0, 0.3564, 0.4799], ["Ge", "2a", 0, 0.6546, 0.9745], ["N", "2a", 0, 0.3951, 0.1025], ["N", "2a", 0, 0.6341, 0.6358], ["N", "4b", 0.234, 0.8088, 0.053]], "relaxed_in": "r²SCAN", "before_relaxation": {"source": "a calculated one from the Alexandria database", "space_group": "Pmn2_1", "cell": {"a": 6.816, "b": 6.641, "c": 5.514}, "sites": [["Ca", "4b", 0.2486, 0.1707, 0], ["Sn", "2a", 0, 0.356, 0.4822], ["Ge", "2a", 0, 0.6546, 0.9774], ["N", "2a", 0, 0.3935, 0.1053], ["N", "2a", 0, 0.6354, 0.6394], ["N", "4b", 0.2337, 0.8101, 0.0576]]}}, "notes_on_the_results": {"notes": ["In a separate calculation of its elastic constants at 0 K, a strain lowered the structure's energy, so it came out mechanically unstable. These values are for it undistorted.", "Through its 5 N, Ca shares edges with 2 Ca, 1 Sn and 1 Ge, and corners with 4 Ca (Ca–N–Ca 93 to 172°), 3 Sn and 3 Ge. Through its 4 N, Sn shares edges with 2 Ca, and corners with 6 Ca and 4 Ge. Through its 4 N, Ge shares edges with 2 Ca, and corners with 6 Ca and 4 Sn.", "The formation energy is relative to fcc Ca, grey Sn, diamond Ge and N₂ molecules.", "No moments survive from a start with parallel spins.", "The band gap is indirect, from a point near k = (0, 0.3, 0) to Γ. At their nearest, the two edges' k-points lie 0.29 Å⁻¹ apart. The least direct gap lies at Γ. Here k is in the reciprocal axes of the conventional cell."]}, "run_times": {"relaxation_and_ground_state": ["The learned potential PET-MAD, first guess at the structure, which DFT may not use (16 atoms): 15 s on 4 vCPUs (Intel Xeon).", "r²SCAN single point, 3 runs (16 atoms): from 18 s (36 k-points) to 36 s (160 k-points) on 4 vCPUs (AMD EPYC), summing to 79 s.", "r²SCAN relaxation (16 atoms, 48 k-points, 5 steps): 21 s on 4 vCPUs (AMD EPYC).", "r²SCAN single point with band energies (16 atoms, 48 k-points, bands at 73 k-points): 15 s on 16 vCPUs (AMD EPYC).", "r²SCAN single point with band energies (16 atoms, 48 k-points, bands at 11 k-points): 20 s on 4 vCPUs (AMD EPYC).", "r²SCAN+SOC single point with band energies (16 atoms, 36 k-points, bands at 15 k-points): 25 s on 16 vCPUs (AMD EPYC).", "Together these used 20 vCPU-minutes."]}}